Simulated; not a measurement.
{"material": "amorphous Hf₅₉La₂₄Al₁₇ oxide", "nominal_atomic_percent": {"Al": 6.08, "Hf": 21.11, "La": 8.59, "O": 64.22}, "how_its_cells_were_made": "The learned potential PET-MAD-S 1.6 cooled 6 melts of about 100 atoms (starting temperature 4200 to 4500 K) at 93 to 99 K/ps, with its pressure corrected to DFT's, to 45% of their starting temperature, and then to 300 K in a few ps. VASP, in r²SCAN+rVV10 without spin, then relaxed each glass's atoms and volume at 0 K. Springs kept the hot anions from pairing. So fast a quench leaves more disorder than a real glass has, and the composition may really crystallise or unmix.", "cells": 6, "density": {"method": "The volume that VASP's r²SCAN+rVV10 gave after the learned potential's quench.", "known_error": "It was 4% from the measured density (root mean square) in 45 oxide glasses and dense films.", "g_per_cm3": 7.69}, "thermal_conductivity": {"method": "Calculated by the harmonic theory of Allen and Feldman, in r²SCAN+rVV10 without spin, by our plane-wave PAW DFT code. That relaxed each cell's atoms again at its volume, to 0.003 eV/Å, and found its force constants by perturbation theory, at 500 eV and Γ. They were interpolated to 4×4×4 wavevectors, with the long-ranged forces of the Born charges. A mode's diffusivity sums its couplings to the others by the heat flux, and we gave that sum's delta function a Gaussian's standard deviation of 1.1 meV, which is four spacings of the lower half of the modes. The modes have Bose–Einstein statistics, and the structure is frozen at every temperature. Anharmonicity, the long free paths of sound waves, any electrons' heat and a film's interfaces are left out.", "known_error": "It usually reads low, and it failed its check on films. For about 55 bulk oxide glasses at room temperature, it gave a median 0.8 of the measured value, and 0.65 to 1.1 for eight in ten. About a quarter of those were measured as diffusivities, which we multiplied by our own heat capacities. For 19 oxide and nitride films the median was 0.8 too, but that range was 0.5 to 1.6, and it predicted the changes between one laboratory's films no better than assuming none. In–Zn and In–Ga–Zn oxides read 0.45 to 0.75, and no oxide of Hf or Zr could be checked. Other temperatures are nearly unchecked, and the cold values can be much lower still, as Si₃N₄'s was at 100 K.", "numerical_tests": "In tests on three to fourteen oxide cells each, other k-points, a higher cutoff or HSE06 moved the value at 300 K by under 2%. Twice the atoms moved Al₂O₃'s by 2%, and SiO₂'s by −1 ± 8%. VASP's force constants, with our own sum, agreed within 3% in two cells.", "cautions": ["Some of these results are doubtful; see the notes after them."], "at_300_k_w_per_m_k": 0.783, "its_standard_error_over_the_cells": 0.01, "by_cell_at_300_k_w_per_m_k": {"1": 0.754, "2": 0.791, "3": 0.827, "4": 0.765, "5": 0.772, "6": 0.788}, "thermal_diffusivity_at_300_k_mm2_per_s": 0.329, "by_temperature_w_per_m_k": {"100 K": 0.393, "150 K": 0.538, "200 K": 0.647, "250 K": 0.726, "300 K": 0.783, "400 K": 0.853, "500 K": 0.892, "600 K": 0.916}, "notes_on_the_results": {"cautions": ["In cell 1, some interpolated modes away from Γ are imaginary, and are left out."]}}, "minimum_thermal_conductivity": {"method": "Cahill and Pohl's formula, for comparison, with the speeds of sound from Voigt's averages of VASP's r²SCAN+rVV10 elastic constants. For those a learned potential proposed how the ions follow a strain.", "known_error": "For about 75 oxides and nitrides, the value at 300 K was a median 1.0 times the measured one, and 0.7 to 1.6 for eight in ten. Such cells' Young's moduli average about a fifth under the measured ones, so the speeds are probably a tenth low.", "longitudinal_and_transverse_speeds_km_per_s": [4.64, 2.48], "at_300_k_w_per_m_k": 0.87, "at_high_temperature_w_per_m_k": 0.95}, "thermodynamics": {"method": "Our harmonic sums over the same r²SCAN+rVV10 modes of our DFT code, at constant volume.", "known_error": "They weren't checked against measurements. They leave out anharmonicity, expansion, the glass transition and the configurational entropy.", "heat_capacity_j_per_g_k": {"100 K": 0.134, "150 K": 0.197, "200 K": 0.246, "250 K": 0.282, "300 K": 0.309, "400 K": 0.344, "500 K": 0.363, "600 K": 0.375}, "vibrational_entropy_at_300_k_j_per_k_and_mole_of_atoms": 20.8, "zero_point_energy_mev_per_atom": 66.9}, "vibrations": {"method": "Our sums over the same harmonic r²SCAN+rVV10 modes and Allen–Feldman diffusivities of our DFT code, with the cells pooled. A participation ratio is 1 where all atoms share a mode's energy equally.", "known_error": "They weren't checked against measurements. In four cells of various glasses, VASP's wavenumbers agreed within about 5 cm⁻¹ (root mean square). So small a cell describes the lowest band poorly, and overstates a localised mode's participation ratio.", "columns": ["per cent of the modes", "their mean diffusivity in mm²/s", "per cent of the conductivity at 300 K", "their mean participation ratio at Γ", "per cent of the infrared intensity at Γ, by the Born charges of every cell"], "by_wavenumber_per_cm": {"0 to 50": [2.1, 0.775, 6.6, 0.17, 0.3], "50 to 100": [9.0, 0.451, 16.1, 0.23, 1.1], "100 to 150": [10.3, 0.374, 14.9, 0.26, 2.1], "150 to 200": [9.0, 0.301, 10.2, 0.33, 4.0], "200 to 250": [7.7, 0.26, 7.3, 0.37, 7.4], "250 to 300": [7.4, 0.283, 7.2, 0.38, 10.5], "300 to 350": [7.1, 0.308, 7.1, 0.36, 13.2], "350 to 400": [6.7, 0.314, 6.5, 0.34, 12.1], "400 to 450": [6.8, 0.306, 5.9, 0.33, 10.1], "450 to 500": [6.5, 0.295, 5.1, 0.32, 9.1], "500 to 550": [5.9, 0.286, 4.1, 0.29, 8.4], "550 to 600": [5.3, 0.277, 3.2, 0.28, 5.9], "600 to 650": [3.9, 0.28, 2.1, 0.27, 4.1], "650 to 700": [3.5, 0.271, 1.7, 0.22, 3.7], "700 to 750": [3.4, 0.213, 1.1, 0.21, 2.3], "750 to 800": [2.8, 0.162, 0.7, 0.14, 2.8], "800 to 850": [1.7, 0.114, 0.2, 0.09, 1.8], "850 to 900": [0.7, 0.061, 0.0, 0.04, 0.8], "900 to 950": [0.2, 0.015, 0.0, 0.03, 0.2], "1050 to 1100": [0.1, 0.011, 0.0, 0.02, 0.1]}}, "dielectric_response": {"method": "Perturbation theory in r²SCAN+rVV10 by our DFT code, on a shifted 2×2×2 mesh, with the ions' part from the harmonic modes at Γ. One soft mode can dominate that part in a cell, so these are medians over every cell.", "known_error": "These weren't themselves checked against measurements. In 356 oxide cells both constants were a median 2% above those of a method in VASP, whose static constant erred by about 25% against measured oxides. That one was 1.6 to 1.8 times too high for five of nine films with much La or Zr, and only 0.4 to 0.6 of the four highest measured constants, those of Nb₂O₅, SrTa₂O₆, LaLuO₃ and a bismuth borate.", "electronic_dielectric_constant": 4.03, "static_dielectric_constant": 20.4, "mean_born_charges_e": {"Al": 2.94, "Hf": 4.79, "La": 4.19, "O": -2.41}}, "run_times": ["r²SCAN+rVV10 relaxation, perturbation theory with a field and Allen–Feldman sums in our DFT code, 6 runs (98 to 103 atoms): 730 to 816 s each on 16 vCPUs (AMD EPYC)."]}